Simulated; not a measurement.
{"formula": "La3Mg3Zn8", "space_group": "Immm", "property": "electric field gradients and quadrupole couplings", "method": {"name": "r²SCAN", "program": "dft", "known_error": "In our tests on 74 crystals, 83 quadrupole couplings of various elements lay typically 10% from the measured ones, and within 25% four times in five, though small ones can be far off."}, "notes": ["The gradients are for atoms at rest. Vzz is the tensor's principal value of largest size. A coupling is the size of eQVzz/h, for the isotope's tabulated quadrupole moment Q (Stone, IAEA, INDC(NDS)-0833, 2021). A site's number counts its element's sites in the structure's order."], "caution": "Some of these results are doubtful; see the notes after them.", "structure": {"cell": {"a": 4.589, "b": 9.156, "c": 14.001}, "sites": [["La", "2a", 0, 0, 0], ["La", "4i", 0, 0, 0.2959], ["Mg", "2d", 0.5, 0, 0.5], ["Mg", "4h", 0, 0.2033, 0.5], ["Zn", "8l", 0, 0.2718, 0.1467], ["Zn", "8l", 0, 0.3629, 0.3361]], "relaxed_in": "r²SCAN", "starting_structure": "a calculated one from the Alexandria database"}, "values": {"sites": {"La1": {"Vzz_1e21_V_per_m2": -10.4, "asymmetry": 0.6, "Vzz_axis": "along c", "isotope": "139La", "quadrupole_coupling_size_MHz": 51.8, "highest_NQR_line_MHz": 10.7}, "La2": {"Vzz_1e21_V_per_m2": -6.01, "asymmetry": 0.63, "Vzz_axis": "along a", "isotope": "139La", "quadrupole_coupling_size_MHz": 29.9, "highest_NQR_line_MHz": 6.15}, "Mg1": {"Vzz_1e21_V_per_m2": -0.72, "asymmetry": 0.99, "isotope": "25Mg", "quadrupole_coupling_size_MHz": 3.48, "highest_NQR_line_MHz": 0.922}, "Mg2": {"Vzz_1e21_V_per_m2": -0.64, "asymmetry": 0.86, "isotope": "25Mg", "quadrupole_coupling_size_MHz": 3.08, "highest_NQR_line_MHz": 0.833}, "Zn1": {"Vzz_1e21_V_per_m2": -2.74, "asymmetry": 0.28, "isotope": "67Zn", "quadrupole_coupling_size_MHz": 8.08, "highest_NQR_line_MHz": 2.39}, "Zn2": {"Vzz_1e21_V_per_m2": 2.56, "asymmetry": 0.46, "isotope": "67Zn", "quadrupole_coupling_size_MHz": 7.55, "highest_NQR_line_MHz": 2.18}}}, "ground_state": {"method": "r²SCAN", "program": "dft", "energy_above_hull_meV_per_atom": 6, "magnetic_order": "none"}, "notes_on_the_results": {"notes": ["At Mg1, Mg2, Zn1 and Zn2, a coarser mesh of k-points may change the gradient by up to a quarter, or by 0.04 × 10²¹ V/m² where it is small.", "Where the asymmetry is near 1, Vzz's sign and axis say little."]}, "run_times": {"this_property": ["r²SCAN single point with electric field gradients, 2 runs (14 atoms): 16 s (324 k-points) and 20 s (675 k-points) on 16 vCPUs (AMD EPYC)."]}}